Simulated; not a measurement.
{"formula": "LaAgAu2Al2", "space_group": "P-3m1", "property": "relaxed structure and formation energy", "method": {"name": "r²SCAN", "program": "our DFT code", "known_error": "On alloys and other crystals with few anions or none in our tests, it missed measured formation enthalpies by 0.05 eV per atom and volumes by 1.5% on average. Its competing phases and elements may have used any of our builds. Put on one zero, their energies agreed within 0.13 meV per atom in nine of ten, but about one magnetic run in fifty ended in another state."}, "notes": ["A learned potential took the relaxation's first steps, and DFT finished it. No distortion of lower symmetry was looked for, except any that an order of spins or orbitals brings, so the crystal may be unstable against one.", "The values with spin–orbit coupling rest on a further run, with no atom moved. All the others leave it out. In our tests on six compounds, our DFT code and VASP differed by 0.01 eV per atom on average in the coupling's effect on the formation energy.", "The hull is built from a list of measured and predicted phases of these elements, in the same method. Most of those were relaxed by a learned potential and then loosely by DFT, which in a few left the potential's cell as it was.", "In our tests the cohesive energies of 22 transition metals missed by 0.4 eV per atom on average, and a compound carries its elements' errors in proportion.", "The states at the Fermi level are averaged over about 0.1 eV.", "The formation energy is relative to double hcp La, fcc Ag, fcc Au and fcc Al.", "Our list of phases has no other structure of this formula, so none was compared."], "values": {"formation_energy_eV_per_atom": -0.624, "energy_above_hull_meV_per_atom": 68, "cohesive_energy_eV_per_atom": 4.1, "band_gap_eV": 0.0, "states_at_fermi_level_per_eV_per_atom": 0.46, "unenhanced_sommerfeld_coefficient_mJ_per_K2_per_mol_of_atoms": 1.09, "density_g_per_cm3": 9.36, "volume_Å3_per_atom": 20.54, "magnetic_order": "none", "formation_energy_with_spin_orbit_eV_per_atom": -0.647, "band_gap_with_spin_orbit_eV": 0.0, "states_at_fermi_level_with_spin_orbit_per_eV_per_atom": 0.46, "dimensions_of_bonding": 3, "is_polar": false, "nearest_neighbours_Å": {"Au–Al": 2.59, "Ag–Al": 2.82, "La–Au": 3.27}, "neighbours": {"La": "6 Au at 3.27 Å, 6 Al at 3.54 Å and 2 Ag at 3.63 Å", "Ag": "6 Al at 2.82 Å, 6 Au at 3.01 Å and 2 La at 3.63 Å", "Au": "4 Al (3 at 2.59 and 1 at 2.77 Å), 3 Ag at 3.01 Å and 3 La at 3.27 Å", "Al": "4 Au (3 at 2.59 and 1 at 2.77 Å), 3 Ag at 2.82 Å, 3 Al at 3.48 Å and 3 La at 3.54 Å"}, "lowest_mixture_of_other_formulas": [{"formula": "LaAu2Al2", "space_group": "P4/nmm", "share_of_atoms": 0.833, "formation_energy_eV_per_atom": -0.83, "structure_is_by_analogy": true}, {"formula": "Ag", "share_of_atoms": 0.167}], "energy_above_that_mixture_meV_per_atom": 68}, "structure": {"cell": {"a": 4.428, "c": 7.26}, "sites": [["La", "1a", 0, 0, 0], ["Ag", "1b", 0, 0, 0.5], ["Au", "2d", "1/3", "2/3", 0.2811], ["Al", "2d", "1/3", "2/3", 0.6626]], "relaxed_in": "r²SCAN", "before_relaxation": {"source": "a calculated one from the Alexandria database", "space_group": "P-3m1", "cell": {"a": 4.476, "c": 7.201}, "sites": [["La", "1a", 0, 0, 0], ["Ag", "1b", 0, 0, 0.5], ["Au", "2d", "1/3", "2/3", 0.2775], ["Al", "2d", "1/3", "2/3", 0.6671]]}}, "notes_on_the_results": {"notes": ["No lower state came from starting with parallel or opposed spins."]}, "run_times": {"relaxation_and_ground_state": ["The learned potential PET-MAD, first guess at the structure, which DFT may not use (6 atoms): 13 s on 4 vCPUs (Intel Xeon).", "Our DFT code, r²SCAN single point, 9 runs: from 7 s (6 atoms, 320 k-points, light settings) to 20 s (12 atoms, 192 k-points, spin-polarised, light settings) on 4 vCPUs (AMD EPYC), summing to 99 s.", "Our DFT code, r²SCAN single point, 2 runs (12 atoms, spin-polarised, light settings): 12 s (160 k-points) and 13 s (256 k-points) on 16 vCPUs (AMD EPYC).", "Our DFT code, r²SCAN relaxation (6 atoms, 450 k-points, 5 steps): 23 s on 4 vCPUs (AMD EPYC).", "Our DFT code, r²SCAN single point with band energies (6 atoms, 450 k-points, bands at 237 k-points): 22 s on 4 vCPUs (AMD EPYC).", "Our DFT code, r²SCAN single point with density of states (6 atoms, 196 k-points, 1,568-point k-mesh for the density of states): 13 s on 4 vCPUs (AMD EPYC).", "Our DFT code, r²SCAN+SOC single point with density of states (6 atoms, 196 k-points, 1,568-point k-mesh for the density of states): 15 s on 16 vCPUs (AMD EPYC).", "Together these used 22 vCPU-minutes."]}}